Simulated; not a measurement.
{"formula": "Ba2BiCuO6", "space_group": "I4/mmm", "property": "relaxed structure and formation energy", "method": {"name": "r²SCAN", "program": "dft", "known_error": "On oxides and halides in our tests, it missed measured formation enthalpies by 0.07 eV per atom and volumes by 1% on average. Its competing phases and elements may have used any of our builds. Put on one zero, their energies agreed within 0.13 meV per atom in nine of ten, but about one magnetic run in fifty ended in another state."}, "notes": ["The values with spin–orbit coupling rest on a further run, with no atom moved. All the others leave it out. In our tests on four compounds of Pb, formation energies lay 0.12 eV per atom below measured enthalpies on average without the coupling, and 0.03 below with it.", "The hull is built from a list of measured and predicted phases of these elements, in the same method. Most of those were relaxed by a learned potential and then loosely by DFT, which in a few left the potential's cell as it was.", "In our tests the cohesive energies of 22 transition metals missed by 0.4 eV per atom on average, and a compound carries its elements' errors in proportion.", "Without spin–orbit coupling, which lowers free atoms of Tl, Pb, Bi and Po, the cohesive energy is too high.", "A label such as O1 counts that element's sites, in the structure's order.", "The formation energy is relative to bcc Ba, rhombohedral Bi, fcc Cu and O₂ molecules.", "Our list of phases has no other structure of this formula, so none was compared."], "caution": "Some of these results are doubtful; see the notes after them.", "values": {"formation_energy_eV_per_atom": -1.773, "energy_above_hull_meV_per_atom": 44, "cohesive_energy_eV_per_atom": 4.5, "band_gap_eV": 0.0, "states_at_fermi_level_per_eV_per_atom": 0.06, "unenhanced_sommerfeld_coefficient_mJ_per_K2_per_mol_of_atoms": 0.13, "density_g_per_cm3": 7.52, "volume_Å3_per_atom": 14.2, "magnetic_order": "none", "formation_energy_with_spin_orbit_eV_per_atom": -1.728, "band_gap_with_spin_orbit_eV": 0.0, "states_at_fermi_level_with_spin_orbit_per_eV_per_atom": 0.05, "dimensions_of_bonding": 3, "is_polar": false, "nearest_neighbours_Å": {"Cu–O": 1.88, "Bi–O": 2.03, "Ba–O": 2.85}, "neighbours": {"Ba": "12 O (4 at 2.85 and 8 at 2.98 Å) [BaO₁₂ cuboctahedron]", "Bi": "6 O (2 at 2.03 and 4 at 2.15 Å) [BiO₆ octahedron]", "Cu": "6 O (4 at 1.88 and 2 at 2.35 Å) [CuO₆ octahedron, uneven bonds]", "O1": "1 Bi at 2.03 Å, 1 Cu at 2.35 Å (Bi–O–Cu 180°) and 4 Ba at 2.85 Å", "O2": "1 Cu at 1.88 Å, 1 Bi at 2.15 Å (Cu–O–Bi 180°) and 4 Ba at 2.98 Å"}, "shortest_distances_of_other_pairs_Å": {"Ba–Bi": 3.59, "Ba–Cu": 3.59}, "lowest_mixture_of_other_formulas": [{"formula": "Ba4Bi2O9", "space_group": "P-1", "share_of_atoms": 0.375, "formation_energy_eV_per_atom": -2.152, "structure_is_by_analogy": true}, {"formula": "BaCu2O4", "space_group": "Cmmm", "share_of_atoms": 0.35, "formation_energy_eV_per_atom": -1.446, "structure_is_from": "our own calculations"}, {"formula": "Ba2Bi2O7", "space_group": "Imma", "share_of_atoms": 0.275, "formation_energy_eV_per_atom": -1.831, "structure_is_by_analogy": true}], "energy_above_that_mixture_meV_per_atom": 44}, "structure": {"cell": {"a": 5.698, "c": 8.749}, "sites": [["Ba", "4d", 0, 0.5, 0.25], ["Bi", "2a", 0, 0, 0], ["Cu", "2b", 0, 0, 0.5], ["O", "4e", 0, 0, 0.2316], ["O", "8h", 0.2666, 0.2666, 0]], "relaxed_in": "r²SCAN", "before_relaxation": {"source": "a calculated one from the Alexandria database", "space_group": "C2/m", "cell": {"a": 11.307, "b": 5.649, "c": 5.643, "beta": 118.73}, "sites": [["Ba", "4i", 0.2482, 0, 0.7255], ["Bi", "2a", 0, 0, 0], ["Cu", "2d", 0, 0.5, 0.5], ["O", "4i", 0.2088, 0, 0.16], ["O", "8j", 0.0459, 0.2675, 0.3183]]}}, "notes_on_the_results": {"notes": ["DFT reaches this structure both by itself and after a learned potential has taken the relaxation's first steps. No distortion of lower symmetry was looked for, except any that an order of spins or orbitals brings, so the crystal may be unstable against one.", "The states at the Fermi level are averaged over about 0.1 eV. Its bands overlap so little that this average may be what gives it most of them, so they and the Sommerfeld coefficient are only rough.", "The crystal's relaxation began in space group C2/m with 10 atoms in the primitive cell, and ended within 0.03 Å of the higher symmetry of space group I4/mmm.", "Through its 12 O, Ba shares faces with 6 Ba, 4 Bi and 4 Cu, and corners with 12 Ba. Through its 6 O, Bi shares faces with 8 Ba, and corners with 6 Cu. Through its 6 O, Cu shares faces with 8 Ba, and corners with 6 Bi.", "No lower state came from starting with parallel or opposed spins.", "Any gap is under 0.05 eV, as the valence and conduction bands touch or nearly do. They are at most 0.01 eV apart.", "With spin–orbit coupling any gap is at most 0.03 eV.", "Its bands, in r²SCAN, touch or overlap only slightly, and that functional can close a real gap."]}, "run_times": {"relaxation_and_ground_state": ["The learned potential PET-MAD, first guess at the structure, which DFT may not use (10 atoms): 14 s on 4 vCPUs (Intel Xeon).", "r²SCAN single point, 5 runs (10 atoms): from 12 s (200 k-points, light settings) to 23 s (384 k-points) on 4 vCPUs (AMD EPYC), summing to 80 s.", "r²SCAN relaxation, 3 runs (10 atoms): from 7 s (120 k-points, 2 steps) to 20 s (294 k-points, 8 steps) on 16 vCPUs (AMD EPYC), summing to 45 s.", "r²SCAN relaxation (10 atoms, 60 k-points, 9 steps): 24 s on 4 vCPUs (AMD EPYC).", "r²SCAN single point, 3 runs (10 atoms, light settings): from 12 s (6×6×6 k-mesh) to 20 s (200 k-points, spin-polarised) on 4 vCPUs (AMD EPYC), summing to 52 s.", "r²SCAN single point, 2 runs (20 atoms, spin-polarised, light settings): 11 s (100 k-points) and 14 s (108 k-points) on 16 vCPUs (AMD EPYC).", "r²SCAN single point with band energies, 2 runs (10 atoms, 300 k-points): 12 s (bands at 418 k-points) and 26 s (bands at 1,384 k-points) on 16 vCPUs (AMD EPYC).", "r²SCAN single point with band energies (10 atoms, 300 k-points, bands at 44 k-points): 21 s on 4 vCPUs (AMD EPYC).", "r²SCAN single point with density of states (10 atoms, 5×5×5 k-mesh, 10×10×10 k-mesh for the density of states): 10 s on 16 vCPUs (AMD EPYC).", "r²SCAN+SOC single point with density of states (10 atoms, 5×5×5 k-mesh, 10×10×10 k-mesh for the density of states): 88 s on 16 vCPUs (AMD EPYC).", "r²SCAN+SOC single point with band energies (10 atoms, 5×5×5 k-mesh, bands at 12 k-points): 12 s on 16 vCPUs (AMD EPYC).", "Together these used 71 vCPU-minutes."]}}